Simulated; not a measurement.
{"formula": "Fe2BP3O12", "space_group": "P6_3/m", "property": "relaxed structure and ground state", "method": {"name": "r²SCAN", "program": "ABINIT 10.8.3", "in_general": "The crystal is relaxed with density functional theory in ABINIT, a plane-wave PAW code, using r²SCAN, a meta-GGA functional, with spin. DFT starts from a learned potential's guess (PET-MAD or PET-OMat) where that lies near the starting structure, and from the starting structure too where the guess goes far. A few collinear magnetic orders are tried wherever a moment survives, and the relaxation keeps the starting symmetry unless such an order lowers it. All this is at 0 K, for perfectly ordered crystals, without zero-point energy, spin–orbit coupling, a Hubbard U or long-range dispersion forces. ABINIT's PAW files are the JTH set, which was made with PBE.", "caveats": ["With this program's PAW files, the formation energies of some oxides, nitrides and fluorides lay 0.04 to 0.07 eV per atom from another program's in tests."]}, "structure": {"cell": {"a": 8.042, "c": 7.435}, "sites": [["Fe", "4f", "1/3", "2/3", 0.0478], ["B", "2a", 0, 0, 0.25], ["P", "6h", 0.3603, 0.0447, 0.25], ["O", "6h", 0.0571, 0.19, 0.25], ["O", "6h", 0.1257, 0.522, 0.25], ["O", "12i", 0.1635, 0.7293, 0.5798]], "relaxed_in": "r²SCAN", "starting_structure": "a measured one from the Crystallography Open Database", "before_relaxation": {"space_group": "P6_3/m", "cell": {"a": 8.031, "c": 7.409}, "sites": [["Fe", "4f", "1/3", "2/3", 0.0481], ["B", "2a", 0, 0, 0.25], ["P", "6h", 0.3604, 0.045, 0.25], ["O", "6h", 0.0571, 0.1904, 0.25], ["O", "6h", 0.1263, 0.5214, 0.25], ["O", "12i", 0.1624, 0.7282, 0.5797]]}}, "values": {"volume_Å3_per_atom": 11.57, "density_g_per_cm3": 3.25, "formation_energy_eV_per_atom": -2.204, "band_gap_eV": 2.28, "least_direct_gap_eV": 2.31, "magnetic_order": "antiferromagnetic", "net_spin_moment_μB_per_formula_unit": 0.0, "largest_atomic_spin_moment_μB": 3.91}, "measured": ["Measured at an unlisted temperature: a = 8.031 Å and c = 7.409 Å (Zhang et al., Journal of Solid State Chemistry, 2010; COD 1563586). The relaxed volume is 0.6% larger. In the measured cell, the relaxed fractional coordinates put every atom within 0.01 Å of its measured place."], "notes_on_the_results": {"notes": ["Relaxed Fe₂BP₃O₁₂: space group P6_3/m, 36 atoms in the primitive cell, 11.57 Å³ per atom, 3.25 g/cm³", "Neighbours: Fe has 6 O (3 at 1.93 and 3 at 2.11 Å) [FeO₆ octahedron, angles 75 to 98°]. B has 3 O at 1.36 Å. P has 4 O (2 at 1.52, 1 at 1.54 and 1 at 1.59 Å). O1 has 1 B at 1.36 Å and 1 P at 1.59 Å (B–O–P 136°). O2 has 1 P at 1.54 Å and 2 Fe at 2.11 Å. O3 has 1 P at 1.52 Å and 1 Fe at 1.93 Å (P–O–Fe 143°). The shortest Fe–Fe distance is 3.01 Å.", "Formation energy: −2.204 eV per atom, from ferromagnetic bcc Fe (space group Im-3m), α-rhombohedral B (space group R-3m), black P (space group Cmce; measured enthalpies usually start from red P or else from white P, which lies higher) and O₂ molecules.", "Magnetism: antiferromagnetic, with no net moment. Spins are opposed in all of the Fe–Fe pairs at 3.01 Å. The spins form alternating (111) layers, 1.8 Å apart. The moments within atomic spheres, whose radii are about 0.4 of each atom's shortest bond and so grow with it, are Fe ±3.91, O3 ±0.09 μB.", "This is the lowest state found from nine collinear starts (one more did not converge). On the structure relaxed from parallel spins, rougher runs with fewer k-points give the states these energies in meV per Fe, by the share of Fe–Fe pairs that are opposed: this order (all at 3.00 Å and none at 4.70 Å), −19.9; all at 3.00 Å and 1/3 at 4.70 Å, −16.4; none at 3.00 Å and all at 4.70 Å, −13.7; all at 3.00 Å and 2/3 at 4.70 Å, −12.4; parallel, 0. With each relaxed and with the full k-points, this state lies 20 meV per Fe below parallel spins. The list leaves out further states, from −10.4 up.", "Band gap (r²SCAN): 2.28 eV, indirect, from L to Γ. The least direct gap is 2.31 eV, at A."]}, "run_times": {"this_calculation": ["The learned potential PET-OMat, first guess at the structure, which DFT may not use (36 atoms): 12 s on 4 vCPUs (AMD EPYC).", "ABINIT, r²SCAN single point, 13 runs: from 8.9 min (36 atoms, 3×3×3 k-mesh, light settings) to 5.7 h (36 atoms, 4×4×4 k-mesh, spin-polarised) on 16 vCPUs, summing to 27 h.", "The learned potential PET-OMat, finite-difference Hessian to precondition DFT's relaxation, 2 runs (36 atoms): 11 to 13 s each on 4 vCPUs.", "ABINIT, r²SCAN relaxation, 2 runs (36 atoms, 3×3×3 k-mesh, spin-polarised): 42 min (4 steps) and 6.2 h (3 steps) on 16 vCPUs (Intel Xeon).", "ABINIT, r²SCAN single point, unfinished (72 atoms, 24 k-points, spin-polarised, light settings): 8.0 h on 16 vCPUs (Intel Xeon).", "ABINIT, r²SCAN single point with band energies (36 atoms, 4×4×4 k-mesh, bands at 89 k-points, spin-polarised): 6.2 h on 16 vCPUs (Intel Xeon).", "Together these used 770 vCPU-hours."]}}